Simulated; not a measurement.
{"formula": "Cs2Hg3Ge2S8", "space_group": "P-1", "property": "infrared spectrum", "method": {"name": "r²SCAN+rVV10, from the harmonic vibrations at Γ and the Born charges, with the response to a field in r²SCAN", "program": "dft", "known_error": "In our tests of r²SCAN on 200 measured infrared and Raman lines of 41 crystals, half of the frequencies were within 1.6% and nine in ten within 7%, soft ones worst, but no intensity was compared with a measurement."}, "notes": ["By symmetry, the optical modes are 21Ag, seen in Raman spectra alone; and 21Au, seen in infrared spectra alone.", "Only a few kinds of bond are examined in naming a mode's motion, so it may also stretch others.", "The lines are at their harmonic, transverse frequencies. Stability away from Γ wasn't calculated. Intensities are areas, averaged over directions and for a mole of the formula as it's written. A relative one has the largest as 100, and is null where symmetry forbids the line. Only the main shares of the kinetic energy are given.", "The values leave out spin–orbit coupling.", "The remaining notes are on the crystal's structure and ground state.", "The gap in r²SCAN+rVV10 is typically 20 to 30% too narrow, by our tests."], "values": {"infrared_active_lines": 21, "strongest_line_cm-1": 384, "its_intensity_km_per_mol": 513, "total_intensity_km_per_mol": 3348, "highest_polar_longitudinal_frequency_cm-1": 407, "lines": [{"frequency_cm-1": 29, "symmetry": "Au", "relative_intensity": 5, "raman_active": false, "kinetic_energy": "Hg 80%"}, {"frequency_cm-1": 29, "symmetry": "Ag", "relative_intensity": null, "raman_active": true, "kinetic_energy": "Hg 77%"}, {"frequency_cm-1": 35, "symmetry": "Ag", "relative_intensity": null, "raman_active": true, "kinetic_energy": "Hg 60%, Cs 34%"}, {"frequency_cm-1": 39, "symmetry": "Au", "relative_intensity": 2, "raman_active": false, "kinetic_energy": "Hg 69%, Cs 25%"}, {"frequency_cm-1": 46, "symmetry": "Ag", "relative_intensity": null, "raman_active": true, "kinetic_energy": "Cs 83%"}, {"frequency_cm-1": 48, "symmetry": "Au", "relative_intensity": 0, "raman_active": false, "kinetic_energy": "Hg 63%, Cs 32%"}, {"frequency_cm-1": 48, "symmetry": "Ag", "relative_intensity": null, "raman_active": true, "kinetic_energy": "Cs 48%, Hg 34%"}, {"frequency_cm-1": 48, "symmetry": "Au", "relative_intensity": 2, "raman_active": false, "kinetic_energy": "Cs 66%, Hg 26%"}, {"frequency_cm-1": 49, "symmetry": "Ag", "relative_intensity": null, "raman_active": true, "kinetic_energy": "Cs 48%, Hg 40%"}, {"frequency_cm-1": 56, "symmetry": "Au", "relative_intensity": 1, "raman_active": false, "kinetic_energy": "Hg 72%"}, {"frequency_cm-1": 56, "symmetry": "Ag", "relative_intensity": null, "raman_active": true, "kinetic_energy": "Cs 50%, Hg 24%, S 20%"}, {"frequency_cm-1": 59, "symmetry": "Au", "relative_intensity": 10, "raman_active": false, "kinetic_energy": "Cs 64%, Hg 24%"}, {"frequency_cm-1": 82, "symmetry": "Ag", "relative_intensity": null, "raman_active": true, "kinetic_energy": "S 70%"}, {"frequency_cm-1": 86, "symmetry": "Au", "relative_intensity": 36, "raman_active": false, "kinetic_energy": "S 53%, Hg 17%"}, {"frequency_cm-1": 90, "symmetry": "Ag", "relative_intensity": null, "raman_active": true, "kinetic_energy": "S 47%, Ge 32%"}, {"frequency_cm-1": 92, "symmetry": "Au", "relative_intensity": 37, "raman_active": false, "kinetic_energy": "S 49%, Hg 24%, Ge 18%"}, {"frequency_cm-1": 95, "symmetry": "Au", "relative_intensity": 16, "raman_active": false, "kinetic_energy": "S 68%"}, {"frequency_cm-1": 106, "symmetry": "Ag", "relative_intensity": null, "raman_active": true, "kinetic_energy": "S 50%, Ge 39%"}, {"frequency_cm-1": 114, "symmetry": "Ag", "relative_intensity": null, "raman_active": true, "kinetic_energy": "S 67%, Ge 26%"}, {"frequency_cm-1": 122, "symmetry": "Au", "relative_intensity": 0, "raman_active": false, "kinetic_energy": "S 57%, Ge 26%, Hg 17%"}, {"frequency_cm-1": 129, "symmetry": "Ag", "relative_intensity": null, "raman_active": true, "kinetic_energy": "S 84%"}, {"frequency_cm-1": 141, "symmetry": "Au", "relative_intensity": 1, "raman_active": false, "kinetic_energy": "S 88%"}, {"frequency_cm-1": 156, "symmetry": "Ag", "relative_intensity": null, "raman_active": true, "kinetic_energy": "S 80%, Ge 17%"}, {"frequency_cm-1": 170, "symmetry": "Au", "relative_intensity": 11, "raman_active": false, "kinetic_energy": "S 71%, Ge 22%"}, {"frequency_cm-1": 179, "symmetry": "Ag", "relative_intensity": null, "raman_active": true, "kinetic_energy": "S 76%, Ge 22%"}, {"frequency_cm-1": 179, "symmetry": "Au", "relative_intensity": 23, "raman_active": false, "kinetic_energy": "S 63%, Ge 32%"}, {"frequency_cm-1": 224, "symmetry": "Au", "relative_intensity": 66, "raman_active": false, "kinetic_energy": "S 88%", "motion": "stretches Hg–S"}, {"frequency_cm-1": 235, "symmetry": "Ag", "relative_intensity": null, "raman_active": true, "kinetic_energy": "S 89%", "motion": "stretches Hg–S"}, {"frequency_cm-1": 271, "symmetry": "Au", "relative_intensity": 36, "raman_active": false, "kinetic_energy": "S 92%", "motion": "stretches Hg–S"}, {"frequency_cm-1": 272, "symmetry": "Ag", "relative_intensity": null, "raman_active": true, "kinetic_energy": "S 92%", "motion": "stretches Hg–S"}, {"frequency_cm-1": 302, "symmetry": "Au", "relative_intensity": 73, "raman_active": false, "kinetic_energy": "S 85%", "motion": "stretches Hg–S"}, {"frequency_cm-1": 307, "symmetry": "Ag", "relative_intensity": null, "raman_active": true, "kinetic_energy": "S 91%", "motion": "stretches Hg–S"}, {"frequency_cm-1": 339, "symmetry": "Ag", "relative_intensity": null, "raman_active": true, "kinetic_energy": "S 98%", "motion": "stretches Hg–S"}, {"frequency_cm-1": 349, "symmetry": "Ag", "relative_intensity": null, "raman_active": true, "kinetic_energy": "S 91%", "motion": "stretches Ge–S"}, {"frequency_cm-1": 351, "symmetry": "Au", "relative_intensity": 79, "raman_active": false, "kinetic_energy": "S 82%", "motion": "stretches Ge–S and Hg–S"}, {"frequency_cm-1": 353, "symmetry": "Au", "relative_intensity": 22, "raman_active": false, "kinetic_energy": "S 93%", "motion": "stretches Ge–S and Hg–S"}, {"frequency_cm-1": 369, "symmetry": "Ag", "relative_intensity": null, "raman_active": true, "kinetic_energy": "S 77%, Ge 23%", "motion": "stretches Ge–S"}, {"frequency_cm-1": 372, "symmetry": "Au", "relative_intensity": 66, "raman_active": false, "kinetic_energy": "S 75%, Ge 19%", "motion": "stretches Ge–S"}, {"frequency_cm-1": 380, "symmetry": "Ag", "relative_intensity": null, "raman_active": true, "kinetic_energy": "S 64%, Ge 35%", "motion": "stretches Ge–S"}, {"frequency_cm-1": 384, "symmetry": "Au", "relative_intensity": 100, "raman_active": false, "kinetic_energy": "S 67%, Ge 32%", "motion": "stretches Ge–S"}, {"frequency_cm-1": 389, "symmetry": "Ag", "relative_intensity": null, "raman_active": true, "kinetic_energy": "S 64%, Ge 36%", "motion": "stretches Ge–S"}, {"frequency_cm-1": 392, "symmetry": "Au", "relative_intensity": 66, "raman_active": false, "kinetic_energy": "S 63%, Ge 36%", "motion": "stretches Ge–S"}]}, "structure": {"cell": {"a": 6.601, "b": 7.812, "c": 9.03, "alpha": 107.9, "beta": 91.8, "gamma": 108.33}, "sites": [["Cs", "2i", 0.3938, 0.5414, 0.7546], ["Hg", "1a", 0, 0, 0], ["Hg", "2i", 0.1929, 0.9265, 0.6171], ["Ge", "2i", 0.2335, 0.8355, 0.2357], ["S", "2i", -0.0007, 0.7037, 0.0122], ["S", "2i", 0.1663, 0.647, 0.3815], ["S", "2i", 0.2159, 0.1187, 0.3722], ["S", "2i", 0.4487, 0.1372, 0.8488]], "relaxed_in": "r²SCAN+rVV10", "starting_structure": "a calculated one from the Materials Cloud three-dimensional crystals database, as copied in the data set Massive Atomic Diversity"}, "ground_state": {"method": "r²SCAN+rVV10", "program": "dft", "energy_above_hull_meV_per_atom": 0, "magnetic_order": "none"}, "notes_on_the_results": {"notes": ["The Born charges, as means over directions and each element's atoms, are 1.42 for Cs, 1.85 for Hg, 2.67 for Ge and −1.72 for S. A line's dipole needn't follow from the mean Born charges, since their principal values run from 0.72 to 2.80 for Hg, from 1.65 to 3.38 for Ge and from −2.71 to −0.82 for S."]}, "run_times": {"this_property": ["r²SCAN+rVV10 finite-difference Γ-point phonons with their ground state (15 atoms, 48 k-points): 5.6 min on 16 vCPUs (Intel Xeon).", "r²SCAN DFPT permittivity and Born charges with their ground state (15 atoms, 48 k-points, further k-points of its own for the field's response): 60 s on 16 vCPUs (AMD EPYC).", "Together these used 1.8 vCPU-hours."]}}